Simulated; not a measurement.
{"formula": "C10H17N5O5", "space_group": "P2_1", "property": "effective masses", "method": {"name": "r²SCAN+rVV10 without spin–orbit coupling or phonons, as the bare bands' conductivity masses, averaged over each edge's carriers at 300 K", "program": "The DFT code and BoltzTraP2 26.3.1"}, "notes": ["A carrier's mass is the harmonic mean over directions.", "The distance to the next band is the least at one k-point, among the states within 0.1 eV of the edge.", "A density-of-states mass gives the effective density of states at 300 K, and can lie under the conductivity mass where a band isn't parabolic.", "Values are capped at 50 mₑ. A heavier mass is only rough, and the interpolation's noise can make it far too light.", "Coordinates of k are in the reciprocal axes of the conventional cell.", "The remaining notes are on the crystal's structure and ground state.", "In a crystal of molecules, the gap in r²SCAN+rVV10 was typically 35 to 45% narrower than by G₀W₀ in our tests."], "caution": "The crystal's structure or ground state is in some doubt; see the notes after the results.", "structure": {"cell": {"a": 11.582, "b": 4.672, "c": 12.179, "beta": 106.36}, "sites": [["C", "2a", 0.0097, 0, 0.1182], ["C", "2a", 0.0487, 0.6452, 0.2412], ["C", "2a", 0.1295, 0.9307, 0.1449], ["C", "2a", 0.2278, 0.0636, 0.1052], ["C", "2a", 0.2944, 0.3451, 0.4823], ["C", "2a", 0.3007, 0.8836, 0.7865], ["C", "2a", 0.3421, 0.0904, 0.206], ["C", "2a", 0.3472, 0.1672, 0.4044], ["C", "2a", 0.3752, 0.6989, 0.8851], ["C", "2a", 0.4429, 0.2356, 0.1695], ["H", "2a", 0.0329, 0.4806, 0.2978], ["H", "2a", 0.0419, 0.6617, 0.9378], ["H", "2a", 0.014, 0.9602, 0.5157], ["H", "2a", 0.1273, 0.2906, 0.8197], ["H", "2a", 0.1235, 0.7997, 0.5985], ["H", "2a", 0.1996, 0.2749, 0.0688], ["H", "2a", 0.2033, 0.2702, 0.4763], ["H", "2a", 0.2494, 0.9359, 0.0382], ["H", "2a", 0.264, 0.4388, 0.273], ["H", "2a", 0.2907, 0.5703, 0.4583], ["H", "2a", 0.3448, 0.4787, 0.6502], ["H", "2a", 0.3189, 0.5289, 0.9035], ["H", "2a", 0.3552, 0.1178, 0.6337], ["H", "2a", 0.3699, 0.8762, 0.238], ["H", "2a", 0.4063, 0.8356, 0.9601], ["H", "2a", 0.4588, 0.34, 0.6038], ["H", "2a", 0.4823, 0.3497, 0.8515], ["O", "2a", 0.0386, 0.7795, 0.5573], ["O", "2a", 0.2574, 0.1091, 0.8119], ["O", "2a", 0.2888, 0.7974, 0.6846], ["O", "2a", 0.4111, 0.9562, 0.4423], ["O", "2a", 0.4491, 0.4998, 0.1661], ["N", "2a", 0.0397, 0.3159, 0.8198], ["N", "2a", 0.1527, 0.7082, 0.2223], ["N", "2a", 0.3161, 0.2551, 0.2965], ["N", "2a", 0.3692, 0.3158, 0.6019], ["N", "2a", 0.476, 0.5664, 0.8573]], "relaxed_in": "r²SCAN+rVV10", "starting_structure": "a measured one from the Crystallography Open Database"}, "values": {"electron_mass_mₑ": 8.3, "electron_masses_by_direction_mₑ": {"along b": 3.3, "at 2° from c": 19, "at 2° from the normal to the bc plane": "over 50"}, "electron_density_of_states_mass_mₑ": 6.0, "effective_density_of_conduction_states_at_300_K_per_cm3": 3.7e+20, "conduction_bottom_at": "zone-boundary point k = (0, 0, 0.5)", "distance_to_the_next_conduction_band_eV": 0.01, "hole_mass_mₑ": 3.5, "hole_masses_by_direction_mₑ": {"along b": 1.2, "across that direction": "over 50"}, "hole_density_of_states_mass_mₑ": 9.0, "effective_density_of_valence_states_at_300_K_per_cm3": 6.7e+20, "valence_top_at": "near k = (0, 0.48, 0)", "distance_to_the_next_valence_band_eV": 0.0}, "ground_state": {"method": "r²SCAN+rVV10", "program": "dft", "energy_above_hull_meV_per_atom": 135, "magnetic_order": "none"}, "notes_on_the_results": {"notes": ["Electrons, whose edge lies at the zone-boundary point k = (0, 0, 0.5): 3.34 mₑ along b, 19.1 at 2° from c and 120 at 2° from the normal to the bc plane, with a harmonic mean of 8.34. Their density-of-states mass, with all bands and valleys, is 5.98 mₑ. At the edge's own wavevector, the next band lies 0.09 eV higher. Among the states within 0.1 eV of the edge, that vertical distance falls to about 0.01 eV.", "Holes, whose edge lies at a point near k = (0, 0.48, 0): 1.16 mₑ along b and over 280 across that direction, with a harmonic mean of 3.48. Their density-of-states mass, with all bands and valleys, is 8.97 mₑ. At the edge's own wavevector, the next band lies 0.01 eV lower. Among the states within 0.1 eV of the edge, that vertical distance falls to zero.", "The remaining notes are on the crystal's structure and ground state.", "The crystal's relaxation moved far from the starting structure."], "on_the_method": {"known_error": "We have no test on crystals of molecules or on bands as narrow as its electrons' and holes', whose masses depend strongly on the functional, and whose real carriers often hop as small polarons."}}, "run_times": {"this_property": ["r²SCAN+rVV10 single point with band energies, 6 runs (74 atoms, 16 k-points): from 15 s (bands at 1 k-point) to 3.4 min (bands at 320 k-points) on 16 vCPUs, summing to 9.8 min.", "BoltzTraP2, band interpolation and Boltzmann transport (74 atoms, 6 bands, 418 irreducible k-points): 3 s on 4 vCPUs (AMD EPYC).", "Together these used 2.6 vCPU-hours."]}}